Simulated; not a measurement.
{"reaction": "SeH(NH2) → Se + NH3", "what": "Reductive elimination of H–NH2 from amidohydridoselenium, in the gas", "ligands": {"NH2": "amido"}, "about": "Each species is calculated as one uncharged molecule in vacuum, in its lowest form found, whatever its form in a real solid, liquid or vapour. Molecules are chosen to fill series, and some have never been made.", "series": ["Reductive elimination of H–NH2 from MH(NH2), in the gas", "Reductive elimination of H–X from SeHX, in the gas"], "method": {"program": "The DFT code, in Gaussian basis sets, with all electrons and scalar relativity (X2C).", "structures": "Shapes, conformers and spins were searched with the learned potential OrbMol-v2. The lowest few of each spin were then relaxed in PBE0-D3(BJ), which also gave the harmonic vibrations. That used x2c-TZVPPall on C and H, and the energies' basis on other atoms.", "energies": "Single points on those structures, each with a search for lower electronic states, in x2c-TZVPPall (quadruple zeta from K on) with added diffuse functions, and with no counterpoise correction. Open shells are unrestricted, and so is a singlet where that lowers it. Each species has the spin that is lowest in ωB97M-V, which is the main method. ωB97M(2) is a double hybrid.", "CCSD(T)": "On restricted Hartree–Fock orbitals, in x2c-TZVPPall, plus MP2's change on going to x2c-QZVPPall with added diffuse functions. Hf to Hg instead have cc-pwCVTZ-PP and cc-pwCVQZ-PP, with core potentials. The valence is correlated, with any shells just under it, and the rest is frozen. It isn't extrapolated to a complete basis.", "thermal_terms": "An ideal gas at 1 bar, of rigid rotors with PBE0-D3(BJ)'s unscaled harmonic vibrations. The entropy of modes under about 100 cm⁻¹ is damped by Grimme's formula. Only one conformer counts, so entropies and free energies of floppy molecules are rough. All the methods share these terms, and the spin–orbit shift.", "charges_and_bond_orders": "Intrinsic charges and spin populations come from the DFT code's own form of intrinsic atomic orbitals, and bond orders are Wiberg–Mayer indices in similar orbitals.", "spin_orbit_coupling": "Only degenerate radicals' first-order lowering is counted, from their PBE0 orbitals, or for a free atom from the DFT code's built-in PBE atom."}, "check_against_measurements": "This reaction counts as unchecked, as the check had too few cases like it. On 16 measured enthalpies of reductive elimination (of H2, CH4, SiH4 or a halogen, mostly from groups 13 and 14), ωB97M-V is off by a mean of 11 kJ/mol (3.7%), and passes the marks that were set beforehand.", "check_of_the_search": "Of 139 random reactions that were searched again, with 2.5 times the effort and other random starts, 0 of 263 species and 2 of 32 saddles came out over 4 kJ/mol lower. The largest fall in a barrier was 41 kJ/mol (13%). The reaction enthalpies moved by a mean of 0.1 kJ/mol (0.04%). That leaves out 1 whose repeat hadn't ended.", "products_less_reactants": {"enthalpy_at_298_K_kJ_per_mol": {"ωB97M-V": 97.6, "PBE0-D3(BJ)": 109.1, "r²SCAN-D4": 108.9, "ωB97M(2)": 104.9, "CCSD(T)": 96.3}, "agreement": "The 5 values agree on its sign. They span 13 kJ/mol, or 13% of ωB97M-V's.", "its_parts_kJ_per_mol": {"ωB97M-V electronic energy": 103.4, "spin–orbit shift": -12.1, "PBE0-D3(BJ) zero-point energy": 1.5, "heating to 298 K": 4.7}, "PBE0-D3(BJ)_entropy_at_298_K_J_per_mol_K": 110, "ωB97M-V_Gibbs_energy_at_1_bar_kJ_per_mol": {"298 K": 65, "500 K": 43, "700 K": 21}, "D3(BJ)_dispersion's_part_of_PBE0's_value_kJ_per_mol": 4.0}, "barrier": {"path": "One step, in the reactant's spin, in which a hydrogen moves from the centre to the ligand, which leaves. No other mechanism was searched, and one may be faster. No saddle in the product's spin was searched, nor the crossing to it, so the real rate may be higher or lower by powers of ten.", "search": "It's the lowest found in 16 tries with the learned potential OrbMol-v2, refined in PBE0-D3(BJ). It was followed downhill to both sides in PBE0-D3(BJ) too.", "check_against_measurements": "This reaction counts as unchecked, as the check had too few cases like it. A check on 9 measured activation energies (of β-hydride elimination from alkyls of B, Al and Ga, and of the decay of SiH4, Si2H6 and GeH4) missed its marks, as only 5 gave a saddle in PBE0. With ωB97M-V added for such saddles, 9 of the same cases give one, and ωB97M-V is off by a mean of 10 kJ/mol (6.3%), and most on Si2H6, whose saddle lies under its products. Its changes between like molecules are 83% off, and too few are clear for a verdict.", "notes": ["The saddle is a singlet, and leads to products of that spin or to their complex. Reaching the triplet product needs a change of spin, and a saddle in that spin may lie lower."], "from_the_separate_reactants_to_the_saddle_without_tunnelling": {"enthalpy_at_298_K_kJ_per_mol": {"ωB97M-V": 157.7, "PBE0-D3(BJ)": 150.9, "r²SCAN-D4": 145.9, "ωB97M(2)": 157.6, "CCSD(T)": 153.8}, "agreement": "The 5 values agree on its sign. They span 12 kJ/mol, or 7% of ωB97M-V's.", "its_parts_kJ_per_mol": {"ωB97M-V electronic energy": 165.3, "spin–orbit shift": 0.0, "PBE0-D3(BJ) zero-point energy": -7.3, "heating to 298 K": -0.3}, "PBE0-D3(BJ)_entropy_at_298_K_J_per_mol_K": -1, "ωB97M-V_Gibbs_energy_at_1_bar_kJ_per_mol": {"298 K": 158, "500 K": 158, "700 K": 159}, "D3(BJ)_dispersion's_part_of_PBE0's_value_kJ_per_mol": -0.1}, "saddle_in_PBE0-D3(BJ)": {"imaginary_wavenumber_cm⁻¹": 1578, "breaking": [{"bond": "Se–H", "length_Å": 1.577, "order": 0.62}, {"bond": "Se–N", "length_Å": 2.003, "order": 0.98}], "forming": [{"bond": "N–H", "length_Å": 1.383, "order": 0.31}], "moving_hydrogen's_intrinsic_charge_e": 0.27, "centre's_intrinsic_charge_e": -0.19, "atoms_Å": "Se 0.000 0.000 0.000; H -0.056 -0.222 1.561; N -1.319 0.335 1.471; H -2.155 -0.200 1.286; H -1.499 1.327 1.527"}}, "rates": {"method": "Transition-state theory for this one path, with no tunnelling or recrossing. It's capped where the step or its reverse would outrun the collisions of hard spheres 5 Å across. No saddle in the product's spin was searched, nor the crossing to it, so the real rate may be higher or lower by powers of ten. It's the forward rate alone, in the high-pressure limit, so a small molecule at a reactor's pressure can be far slower, and a surface far faster. The rates aren't checked against measurements, and an error of 10 kJ/mol changes one 8-fold at 300 °C. The methods share their entropies, whose error can be tenfold too, and isn't in the spread.", "200 °C": {"log10_of_the_rate_per_s": {"ωB97M-V": -4.5, "PBE0-D3(BJ)": -3.7, "r²SCAN-D4": -3.2, "ωB97M(2)": -4.5, "CCSD(T)": -4.1}, "spread_across_methods_in_powers_of_ten": 1.3, "in_ωB97M-V": {"set_by": "the saddle", "ΔH_kJ_per_mol": 157, "log10_of_the_prefactor_of_exp(−ΔH/RT)_per_s": 12.8}}, "300 °C": {"log10_of_the_rate_per_s": {"ωB97M-V": -1.4, "PBE0-D3(BJ)": -0.8, "r²SCAN-D4": -0.3, "ωB97M(2)": -1.4, "CCSD(T)": -1.0}, "spread_across_methods_in_powers_of_ten": 1.1, "in_ωB97M-V": {"set_by": "the saddle", "ΔH_kJ_per_mol": 157, "log10_of_the_prefactor_of_exp(−ΔH/RT)_per_s": 12.9}}, "400 °C": {"log10_of_the_rate_per_s": {"ωB97M-V": 0.8, "PBE0-D3(BJ)": 1.3, "r²SCAN-D4": 1.7, "ωB97M(2)": 0.8, "CCSD(T)": 1.1}, "spread_across_methods_in_powers_of_ten": 0.9, "in_ωB97M-V": {"set_by": "the saddle", "ΔH_kJ_per_mol": 156, "log10_of_the_prefactor_of_exp(−ΔH/RT)_per_s": 12.9}}}, "species": [{"species": "SeH(NH2)", "name": "amidohydridoselenium", "formula": "H3NSe", "spin": "singlet", "starts_relaxed": {"by the learned potential": 24, "by DFT, until clearly higher": 4}, "in_PBE0-D3(BJ)": {"bonds_to_the_centre": [{"ligand": "H", "count": 1, "distances_Å": {"Se–H": 1.48}, "bond_order": 0.95, "relaxed_force_constant_N_per_m": 315, "ligand's_intrinsic_charge_e": 0.04}, {"ligand": "NH2", "count": 1, "distances_Å": {"Se–N": 1.843}, "bond_order": 1.0, "relaxed_force_constant_N_per_m": 282, "ligand's_intrinsic_charge_e": -0.19}], "angles_degrees": {"H–Se–N": [101]}, "centre's_charge_e": {"intrinsic": 0.15, "Bader": 0.46}, "dipole_moment_D": 1.78, "highest_filled_level_eV": -6.77, "orbital_gap_eV": 6.01, "zero_point_energy_kJ_per_mol": 89.1, "entropy_at_298_K_J_per_mol_K": 260, "strongest_harmonic_infrared_bands_[cm⁻¹,km/mol]": [[588, 73], [794, 26], [892, 33], [2329, 53], [3652, 29]], "atoms_Å": "Se 0.000 0.000 0.000; H 0.730 -0.440 1.211; N -1.571 0.612 0.744; H -2.050 -0.131 1.233; H -1.394 1.375 1.382"}}, {"species": "Se", "name": "selenium atom", "formula": "Se", "spin": "triplet", "⟨S²⟩_in_ωB97M-V": 2.003, "spins_tried": ["singlet", "triplet"], "electronic_energies_of_other_low_spins_over_this_one_kJ_per_mol": {"broken-symmetry singlet (a mixture of spins, with ⟨S²⟩ = 1.01 in ωB97M-V)": {"ωB97M-V": 37.3, "PBE0-D3(BJ)": 37.9, "r²SCAN-D4": 34.9, "ωB97M(2)": 42.4}}, "in_PBE0-D3(BJ)": {"centre's_intrinsic_spin_population": 2.0, "dipole_moment_D": 0.0, "highest_filled_level_eV": -6.86, "orbital_gap_eV": 2.66, "zero_point_energy_kJ_per_mol": 0.0, "entropy_at_298_K_J_per_mol_K": 177, "atoms_Å": "Se 0.000 0.000 0.000"}}, {"species": "NH3", "name": "ammonia", "formula": "H3N", "smiles": "N", "spin": "singlet"}], "run_times": ["search over shapes, conformers and spins, with the learned potential OrbMol-v2, 2 runs (4 to 5 atoms): 11 to 27 s each on 4 vCPUs (AMD EPYC).", "PBE0-D3(BJ) relaxations and vibrations, in the DFT code, 3 runs (1 to 5 atoms): 7 to 101 s each on 4 vCPUs (AMD EPYC).", "single points in four functionals, with PBE0's charges and bond orders, in the DFT code, 5 runs (1 to 5 atoms): 11 to 52 s each on 4 vCPUs (AMD EPYC).", "CCSD(T) in a triple-zeta basis, and MP2 in a quadruple-zeta one, in the DFT code, 4 runs (1 to 5 atoms): 3 to 16 s each on 4 vCPUs (AMD EPYC).", "search for the saddle point, with the learned potential OrbMol-v2 (5 atoms): 59 s on 4 vCPUs (Intel Xeon).", "PBE0-D3(BJ) saddle search and vibrations, in the DFT code (5 atoms): 84 s on 4 vCPUs (AMD EPYC)."]}